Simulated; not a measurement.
{"formula": "Cs4Zn2PbSn", "space_group": "Amm2", "property": "orbital make-up of the electronic states", "method": {"name": "r²SCAN, with Löwdin's projections of the states", "program": "our DFT code", "known_error": "In our tests on 61 crystals, our DFT code and VASP agreed within 0.05 eV on a centre and 1 point on a share nine times in ten, but another choice of orbitals often changes a share by 10 to 60% of itself, and typically moves a centre by 0.1 eV, or by 0.3 for an early metal's d and 0.7 for a metal's p."}, "notes": ["Our DFT code projects the states on free atoms' orbitals, made orthogonal by Löwdin's method, and our own script averages over energy, so counts and shares are approximate.", "A shell's centre is the mean energy of the middle 80% of its filled states, over all its element's atoms, and its marks are the means around their 10% and 90% points. Its count includes its share of the bonds, so a formally empty shell has one too.", "In our tests against measurement (in arXiv:1505.05245 and arXiv:2007.11150), r²SCAN put the d states of Zn and Cd 1.6 to 3.2 eV too high.", "Energies are from the valence-band top, and states are counted down to −17 eV. A shell may have gaps between its marks, so its centre is a mean and needn't be a level. Weight in a distant band can pull a mark far out, and the centre too.", "The shares of the highest filled and the lowest empty state are means over any states that are degenerate with them. Those within 0.3 eV can differ, since a flatter band nearby can outweigh that state.", "The empty d shell of Cs isn't projected on, so the other atoms' shares take in part of that weight.", "These states are calculated without spin–orbit coupling, which would split Cs 5p, Pb 6p and Sn 5p."], "caution": "Some of these results are doubtful; see the notes after them.", "structure": {"cell": {"a": 7.12, "b": 12.13, "c": 8.283}, "sites": [["Cs", "4d", 0, 0.1638, 0], ["Cs", "4e", 0.5, 0.1653, 0.3258], ["Zn", "4c", 0.2528, 0, 0.6663], ["Pb", "2a", 0, 0, 0.4325], ["Sn", "2b", 0.5, 0, 0.8948]], "relaxed_in": "r²SCAN", "starting_structure": "a calculated one from the Open Quantum Materials Database"}, "values": {"filled_shells": {"Cs 5p": {"electrons_per_atom": 6.0, "centre_eV": -10.29, "lower_mark_eV": -10.6, "upper_mark_eV": -10.0}, "Zn 3d": {"electrons_per_atom": 10.0, "centre_eV": -7.11, "lower_mark_eV": -7.3, "upper_mark_eV": -6.9}, "Pb 6s": {"electrons_per_atom": 1.8, "centre_eV": -8.03, "lower_mark_eV": -8.7, "upper_mark_eV": -4.9}, "Pb 6p": {"electrons_per_atom": 4.0, "centre_eV": -1.03, "lower_mark_eV": -3.3, "upper_mark_eV": -0.2}, "Sn 5s": {"electrons_per_atom": 1.7, "centre_eV": -6.45, "lower_mark_eV": -7.8, "upper_mark_eV": -2.9}, "Sn 5p": {"electrons_per_atom": 4.0, "centre_eV": -1.09, "lower_mark_eV": -3.5, "upper_mark_eV": -0.2}}, "shares_within_0.3_eV_of_the_valence_band_top_percent": {"Pb 6p": 43, "Sn 5p": 34, "Zn 3d": 1, "the rest": 22}, "shares_within_0.3_eV_of_the_conduction_band_bottom_percent": {"Sn 5p": 6, "Pb 6p": 5, "Sn 5s": 1, "Pb 6s": 1, "the rest": 87}, "shares_of_the_highest_filled_state_percent": {"Pb 6p": 44, "Sn 5p": 36, "Zn 3d": 1, "the rest": 19}, "shares_of_the_lowest_empty_state_percent": {"Pb 6p": 7, "Sn 5p": 7, "the rest": 86}}, "ground_state": {"method": "r²SCAN", "program": "our DFT code", "energy_above_hull_meV_per_atom": 0, "magnetic_order": "none"}, "notes_on_the_results": {"notes": ["The highest energy at which Cs 5p holds most of the states is −9.89 eV, and the next band begins 1.20 eV above that.", "The rest of the states lies in shells that aren't named, such as most elements' outer s, or in no orbital, as between the atoms. At the conduction-band bottom it is so large that the named shells are a poor description. Most metals' empty p shells aren't projected on, so their neighbours' counts and shares take in part of that weight.", "The remaining notes are on the crystal's structure and ground state.", "Spin–orbit coupling narrows the gap in r²SCAN little, if at all. In our tests on such compounds of Pb, Bi or Po, that gap was typically 20 to 30% narrower than HSE06's, which may itself be too wide."]}, "run_times": {"this_property": ["Our DFT code, r²SCAN single point with density of states (8 atoms, 100 k-points, 8×8×8 k-mesh for the density of states): 61 s on 16 vCPUs (Intel Xeon)."]}}